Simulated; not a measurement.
{"formula": "Ba3Cu2Sn7", "space_group": "Cmmm", "property": "orbital make-up of the electronic states", "method": {"name": "r²SCAN, with Löwdin's projections of the states", "program": "our DFT code", "known_error": "In our tests on 61 crystals, our DFT code and VASP agreed within 0.05 eV on a centre and 1 point on a share nine times in ten, but another choice of orbitals often changes a share by 10 to 60% of itself, and typically moves a centre by 0.1 eV, or by 0.3 for an early metal's d and 0.7 for a metal's p."}, "notes": ["Our DFT code projects the states on free atoms' orbitals, made orthogonal by Löwdin's method, and our own script averages over energy, so counts and shares are approximate.", "A shell's centre is the mean energy of the middle 80% of its filled states, over all its element's atoms, and its marks are the means around their 10% and 90% points. Its count includes its share of the bonds, so a formally empty shell has one too.", "Energies are from the Fermi level, and states are counted down to −12 eV, or −17 for Ba 5p, Sn 5s and Sn 5p. A shell may have gaps between its marks, so its centre is a mean and needn't be a level. Weight in a distant band can pull a mark far out, and the centre too.", "Densities of states are of both spins, and are converged to about 5%, except beside narrow peaks and in dips. Those at the Fermi level are averaged over about 0.1 eV, so beside a steep edge they take in its tail.", "The rest of the states lies in shells that aren't named, such as most elements' outer s, or in no orbital, as between the atoms. Most metals' empty p shells aren't projected on, so their neighbours' counts and shares take in part of that weight.", "The empty d shell of Ba is projected on for the shares, and not for the counts.", "The d shell of Ba is wide enough to take in part of the neighbours' states, so its weight at the Fermi level can be too high.", "These states are calculated without spin–orbit coupling, which would split Ba 5p and Sn 5p."], "values": {"filled_shells": {"Ba 5p": {"electrons_per_atom": 6.0, "centre_eV": -13.53, "lower_mark_eV": -13.7, "upper_mark_eV": -12.6}, "Cu 3d": {"electrons_per_atom": 9.7, "centre_eV": -3.18, "lower_mark_eV": -3.6, "upper_mark_eV": -2.4}, "Sn 5s": {"electrons_per_atom": 1.7, "centre_eV": -6.96, "lower_mark_eV": -8.9, "upper_mark_eV": -2.9}, "Sn 5p": {"electrons_per_atom": 3.0, "centre_eV": -2.22, "lower_mark_eV": -6.6, "upper_mark_eV": -0.5}}, "states_at_the_fermi_level_per_eV_per_atom": 0.4, "mean_states_per_eV_per_atom_in_ranges_from_the_fermi_level": {"−1.5 to 0 eV": 0.58, "−0.3 to 0 eV": 0.48, "0 to 0.3 eV": 0.37, "0 to 1.5 eV": 0.39}, "shares_at_the_fermi_level_percent": {"Sn 5p": 58, "Ba 5d": 25, "Sn 5s": 8, "Cu 3d": 4, "the rest": 5}, "states_at_the_fermi_level_per_eV_per_atom_of_its_element": {"Ba 5d": 0.4, "Cu 3d": 0.1, "Sn 5s": 0.054, "Sn 5p": 0.4}}, "structure": {"cell": {"a": 4.77, "b": 29.089, "c": 4.927}, "sites": [["Ba", "2a", 0, 0, 0], ["Ba", "4j", 0, 0.3174, 0.5], ["Cu", "4i", 0, 0.1296, 0], ["Sn", "2c", 0.5, 0, 0.5], ["Sn", "4i", 0, 0.2208, 0], ["Sn", "4i", 0, 0.4118, 0], ["Sn", "4j", 0, 0.0867, 0.5]], "relaxed_in": "r²SCAN", "starting_structure": "a calculated one from the Alexandria database"}, "ground_state": {"method": "r²SCAN", "program": "our DFT code", "energy_above_hull_meV_per_atom": 89, "magnetic_order": "none"}, "notes_on_the_results": {"notes": ["Within 1.5 eV of the Fermi level the density of states, per eV and atom and averaged over about 0.1 eV, is highest (0.70) at −1.05 eV. Within 1.5 eV of the Fermi level it is lowest (0.27) at +0.40 eV."]}, "run_times": {"this_property": ["Our DFT code, r²SCAN single point with density of states, 2 runs (12 atoms, 448 k-points, 2,548-point k-mesh for the density of states): 2.1 to 2.3 min each on 16 vCPUs (Intel Xeon).", "Of these, the runs added for the analysis of the shells (methods run: r²SCAN) used 34 vCPU-minutes.", "Of these, the runs added for the analysis of the Fermi level (methods run: r²SCAN) used 37 vCPU-minutes.", "A calculation may also rest on runs that weren't added for it."]}}